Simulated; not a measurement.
{"formula": "Li2CrUSe4", "space_group": "P2/m", "property": "electric field gradients and quadrupole couplings", "method": {"name": "r²SCAN", "program": "dft", "known_error": "In our tests on 74 crystals, none a known magnet or with a U, 83 quadrupole couplings lay typically 10% from the measured ones, but small ones can be far off, and in four salts with nearly degenerate d orbitals Fe's Mössbauer splittings were mostly 1.6 to 3 times too large."}, "notes": ["The gradients are for atoms at rest. Vzz is the tensor's principal value of largest size. A coupling is the size of eQVzz/h, for the isotope's tabulated quadrupole moment Q (Stone, IAEA, INDC(NDS)-0833, 2021). A site's number counts its element's sites in the structure's order.", "Spin–orbit coupling is left out, which can move the gradients at and beside U. In our tests it moved some heavy elements' by next to nothing, and Bi's in Bi₂Se₃ by over half.", "The gradients are those of the magnetic state, whose order, uneven filling of the orbitals or slight distortion can give a site a gradient or an asymmetry that the structure's symmetry forbids. Where it makes a site's atoms differ, the largest is given. An NQR line leaves out the hyperfine field of that order, which would split it.", "The remaining notes are on the crystal's structure and ground state.", "A partly filled 5f shell has several states in r²SCAN, and a calculation can end in one that is up to 0.1 eV per atom above the lowest, with another gap and another ranking of the magnetic orders.", "The ground state's moments on uranium are the spins alone, without the orbital moments that spin–orbit coupling brings. The real moments on uranium, and their order, may be quite different, or they may vanish.", "r²SCAN puts the filled 5f levels of uranium too high and the empty ones too low, which can close a gap, and then makes its magnetic order unreliable.", "Without a U, r²SCAN can turn an insulating sulfide or selenide with moments into a metal, as r²SCAN did GaV₄S₈ in our tests, though most such metals had no gap in HSE06 either.", "r²SCAN can give a metal moments that are too large, or that the real one lacks, and can choose the wrong order."], "caution": "Some of these results are doubtful; see the notes after them.", "structure": {"cell": {"a": 6.703, "b": 3.976, "c": 6.824, "beta": 108.52}, "sites": [["Li", "1a", 0, 0, 0], ["Li", "1e", 0.5, 0.5, 0], ["Cr", "1f", 0, 0.5, 0.5], ["U", "1g", 0.5, 0, 0.5], ["Se", "2m", 0.2251, 0, 0.7375], ["Se", "2n", 0.2319, 0.5, 0.2472]], "relaxed_in": "r²SCAN", "starting_structure": "a calculated one from the Alexandria database"}, "values": {"sites": {"Li1": {"Vzz_1e21_V_per_m2": -0.04}, "Li2": {"Vzz_1e21_V_per_m2": 0.01}, "Cr": {"Vzz_1e21_V_per_m2": 1.05, "asymmetry": 0.28, "isotope": "53Cr", "quadrupole_coupling_size_MHz": 3.82, "highest_NQR_line_MHz": 1.93}, "U": {"Vzz_1e21_V_per_m2": null}, "Se1": {"Vzz_1e21_V_per_m2": -14.3, "asymmetry": 0.23}, "Se2": {"Vzz_1e21_V_per_m2": 12.4, "asymmetry": 0.06}}}, "ground_state": {"method": "r²SCAN", "program": "dft", "energy_above_hull_meV_per_atom": 45, "magnetic_order": "ferromagnetic", "kind_of_order_is_decided_in_this_method": false}, "notes_on_the_results": {"notes": ["In 10²¹ V/m², Vzz comes out as +7.55 (asymmetry 0.41) at U. That isn't given as a value, since the f shell may be partly filled, and this calculation can't be relied on for which of its orbitals are filled.", "At Cr, Se1 and Se2, a coarser mesh of k-points may change the gradient by up to a quarter, or by 0.04 × 10²¹ V/m² where it is small.", "At Li1 the asymmetry comes out as 0.41, with Vzz towards a neighbouring Se, and 7Li's coupling and highest NQR line as 0.036 and 0.018 MHz. Only Vzz is given as a value, and it shows only that the gradient is near zero, since in a metal so small a one may be mostly the k-mesh's noise.", "At Li2 the asymmetry comes out as 0.52, with Vzz at 56° to its shortest bond (to Se), and 7Li's coupling and highest NQR line as 0.0078 and 0.0041 MHz. Only Vzz is given as a value, and it shows only that the gradient is near zero, since in a metal so small a one may be mostly the k-mesh's noise.", "The remaining notes are on the crystal's structure and ground state.", "The magnetic order is undecided, since the lowest states are too close to rank with confidence."]}, "run_times": {"this_property": ["r²SCAN single point with electric field gradients (8 atoms, 2,420 k-points, spin-polarised): 13 min on 32 vCPUs (Intel Xeon).", "r²SCAN single point with electric field gradients (8 atoms, 1,024 k-points, spin-polarised): 11 min on 16 vCPUs (Intel Xeon).", "Together these used 9.9 vCPU-hours."]}}